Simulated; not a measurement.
{"formula": "Ba2Au3SnGe4", "space_group": "P-4m2", "property": "Bader charges", "method": {"name": "r²SCAN, with Bader's analysis of the density", "program": "our DFT code", "known_error": "In our tests on over 100 crystals, our DFT code's and VASP's mean charges of an element differed by 0.01 e in the median, and by about 0.3 e at most, in perchlorates, where our DFT code's match a calculation with all the electrons."}, "notes": ["Sites are numbered by element in the order of the structure's list, and are given only where an element's atoms differ by 0.05 e or more.", "A Bader charge is not an oxidation state: in a salt it's usually smaller, and in an alloy it also counts how the atoms share the space.", "Our own script averages the atoms' charges, and gives any maximum of the density on a bond between two like atoms of a non-metal or metalloid to those atoms.", "Electrons between the atoms, as in an electride, count as an atom's unless the density has a maximum there.", "The values leave out spin–orbit coupling."], "structure": {"cell": {"a": 4.661, "c": 10.853}, "sites": [["Ba", "2g", 0, 0.5, 0.2602], ["Au", "1a", 0, 0, 0], ["Au", "2g", 0, 0.5, 0.618], ["Sn", "1b", 0.5, 0.5, 0], ["Ge", "1c", 0.5, 0.5, 0.5], ["Ge", "1d", 0, 0, 0.5], ["Ge", "2g", 0, 0.5, 0.8588]], "relaxed_in": "r²SCAN", "starting_structure": "a calculated one from the Alexandria database"}, "values": {"mean_charges_e": {"Ba": 1.3, "Au": -0.85, "Sn": 0.16, "Ge": -0.05}, "charges_of_unlike_sites_e": {"Au1": -0.77, "Au2": -0.89, "Ge1": 0.09, "Ge2": 0.12, "Ge3": -0.22}, "mean_basin_volumes_Å3": {"Ba": 25.7, "Au": 25.9, "Sn": 24.6, "Ge": 20.5}}, "ground_state": {"method": "r²SCAN", "program": "our DFT code", "energy_above_hull_meV_per_atom": 44, "magnetic_order": "none"}, "run_times": {"this_property": ["Our DFT code, r²SCAN single point with Bader charges (10 atoms, 384 k-points): 41 s on 4 vCPUs (AMD EPYC)."]}}